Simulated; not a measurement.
{"formula": "TaNbGaC", "space_group": "P-3m1", "property": "Bader charges", "method": {"name": "r²SCAN, with Bader's analysis of the density", "program": "our DFT code", "known_error": "In our tests on over 100 crystals, our DFT code's and VASP's mean charges of an element differed by 0.01 e in the median, and by about 0.3 e at most, in perchlorates, where our DFT code's match a calculation with all the electrons."}, "notes": ["Sites are numbered by element in the order of the structure's list, and are given only where an element's atoms differ by 0.05 e or more.", "A Bader charge is not an oxidation state: in a salt it's usually smaller, and in an alloy it also counts how the atoms share the space.", "Our own script averages the atoms' charges, and gives any maximum of the density on a bond between two like atoms of a non-metal or metalloid to those atoms.", "Electrons between the atoms, as in an electride, count as an atom's unless the density has a maximum there.", "The values leave out spin–orbit coupling."], "structure": {"cell": {"a": 3.12, "c": 13.574}, "sites": [["Ta", "2d", "1/3", "2/3", 0.0904], ["Nb", "2d", "1/3", "2/3", 0.4094], ["Ga", "2d", "1/3", "2/3", 0.7503], ["C", "1a", 0, 0, 0], ["C", "1b", 0, 0, 0.5]], "relaxed_in": "r²SCAN", "starting_structure": "a calculated one from the Open Quantum Materials Database"}, "values": {"mean_charges_e": {"Ta": 1.34, "Nb": 1.27, "Ga": -0.68, "C": -1.94}, "charges_of_unlike_sites_e": {"C1": -2.02, "C2": -1.86}, "mean_basin_volumes_Å3": {"Ta": 13.8, "Nb": 13.6, "Ga": 18.8, "C": 11.0}}, "ground_state": {"method": "r²SCAN", "program": "our DFT code", "energy_above_hull_meV_per_atom": 11, "magnetic_order": "none"}, "run_times": {"this_property": ["Our DFT code, r²SCAN single point with Bader charges (8 atoms, 972 k-points): 42 s on 4 vCPUs (Intel Xeon)."]}}